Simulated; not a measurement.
{"formula": "VRuSb", "space_group": "F-43m", "property": "Pockels effect", "method": {"name": "r²SCAN perturbation theory for χ⁽²⁾, the Raman tensors, the Born charges and the vibrations at Γ, in a clamped cell at 0 K and at low optical frequency", "program": "The DFT code, with our own scripts for combining those by Veithen, Gonze and Ghosez's formula", "known_error": "In our tests on three crystals whose gaps in r²SCAN are under 1.5 eV, CdSe's r was 0.9 times the measured one, GaAs's 1.4 times, and CuCl's had the wrong sign."}, "notes": ["r is in Voigt's notation, with x, y and z along a, b and c. Symmetry gives the entries that aren't listed, and all change sign in the inverted crystal.", "Each largest value is over all polarisations of the light and directions of the field. The field's sense, which isn't given, is the one that makes r positive, and its parts' signs follow that.", "A field E changes the refractive index n by −n³rE/2.", "A direction in square brackets is a lattice vector's.", "The values leave out spin–orbit coupling."], "caution": "The crystal's structure or ground state is in some doubt; see the notes after the results.", "values": {"largest_r_pm_per_V": 1.31, "largest_n3r_pm_per_V": 181, "largest_n3r_over_the_permittivity_along_the_field_pm_per_V": 3.72, "of_the_largest_r": {"light_polarised": "along [111]", "field": "along [111]", "electrons_part_pm_per_V": 0.34, "ions_part_pm_per_V": 0.96, "clamped_permittivity_along_the_field": 48.6, "vibrations_that_give_most": [{"frequency_cm-1": 195, "part_pm_per_V": 0.74, "kinetic_energy": "77% on V and 22% on Sb"}, {"frequency_cm-1": 239, "part_pm_per_V": 0.22, "kinetic_energy": "62% on Ru and 34% on Sb"}]}, "r_pm_per_V": {"r41": -1.13}, "electrons_parts_pm_per_V": {"r41": -0.3}, "ions_parts_pm_per_V": {"r41": -0.84}, "refractive_index": 5.169}, "structure": {"cell": {"a": 6.007}, "sites": [["V", "4a", 0, 0, 0], ["Ru", "4c", 0.25, 0.25, 0.25], ["Sb", "4b", 0.5, 0.5, 0.5]], "relaxed_in": "r²SCAN", "starting_structure": "a calculated one from the Materials Project"}, "ground_state": {"method": "r²SCAN", "program": "dft", "energy_above_hull_meV_per_atom": 14, "magnetic_order": "none"}, "notes_on_the_results": {"notes": ["The electrons' response keeps r²SCAN's own gap, which is about 0.4 eV on its k-mesh, though a mesh can miss the band edges. The cell is clamped, as above its acoustic resonances, so the part that a piezoelectric strain adds is left out.", "The product n³r is largest for about the same light and field as r.", "The ratio of n³r to the clamped permittivity along the field is largest for about the same light and field as r.", "The remaining notes are on the crystal's structure and ground state.", "In r²SCAN, a gap as narrow as this crystal's is often half the real one, or less."]}, "run_times": {"this_property": ["r²SCAN DFPT Raman tensors and χ⁽²⁾ with their ground state (3 atoms, 6×6×6 k-mesh, 8×8×8 k-mesh for the density and further k-points of its own for the field's response): 22 s on 16 vCPUs (AMD EPYC).", "r²SCAN DFPT Γ-point phonons, permittivity and Born charges with their ground state (3 atoms, 432 k-points, further k-points of its own for the field's response): 19 s on 4 vCPUs (AMD EPYC).", "Together these used 7.1 vCPU-minutes."]}}